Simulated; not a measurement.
{"formula": "ErSb", "space_group": "Pm-3m", "property": "relaxed structure and formation energy", "method": {"name": "r²SCAN+rVV10", "program": "our DFT code"}, "notes": ["A learned potential took the relaxation's first steps, and DFT finished it. No distortion of lower symmetry was looked for, except any that an order of spins or orbitals brings, so the crystal may be unstable against one.", "The values with spin–orbit coupling rest on a further run, with no atom moved. All the others leave it out. The coupling's change in the states at the Fermi level is from a coarse mesh of k-points, which in our tests left it up to 0.06 per eV per atom off.", "The hull is built from a list of measured and predicted phases of these elements, in the same method. Most of those were relaxed by a learned potential and then loosely by DFT, which in a few left the potential's cell as it was.", "The states at the Fermi level are averaged over about 0.1 eV.", "Er is calculated as trivalent, with its 4f electrons held in the core, so their moment and levels are left out. Its PAW file is pslibrary's, regenerated with an added f projector that was set by agreement with VASP.", "Its values with spin–orbit coupling are our DFT code's without it, plus the changes that VASP finds in r²SCAN, since our DFT code can't add it with our PAW files that hold 4f electrons in the core."], "caution": "Some of these results are doubtful; see the notes after them.", "values": {"formation_energy_eV_per_atom": -0.898, "energy_above_hull_meV_per_atom": 439, "band_gap_eV": 0.0, "states_at_fermi_level_per_eV_per_atom": 0.46, "unenhanced_sommerfeld_coefficient_mJ_per_K2_per_mol_of_atoms": 1.08, "density_g_per_cm3": 9.18, "volume_Å3_per_atom": 26.14, "magnetic_order_without_4f_moments": "none", "formation_energy_with_spin_orbit_eV_per_atom": -0.902, "band_gap_with_spin_orbit_eV": 0.0, "states_at_fermi_level_with_spin_orbit_per_eV_per_atom": 0.39, "dimensions_of_bonding": 3, "is_polar": false, "nearest_neighbours_Å": {"Er–Sb": 3.24}, "neighbours": {"Er": "8 Sb at 3.24 Å and 6 Er at 3.74 Å", "Sb": "8 Er at 3.24 Å [cube]"}, "shortest_distances_of_other_pairs_Å": {"Sb–Sb": 3.74}, "lowest_mixture_of_other_formulas": [{"formula": "Er4Sb3", "space_group": "I-43d", "share_of_atoms": 0.7, "formation_energy_eV_per_atom": -1.132, "structure_is_from": "the Materials Project"}, {"formula": "ErSb2", "space_group": "Cmce", "share_of_atoms": 0.3, "formation_energy_eV_per_atom": -0.837, "structure_is_by_analogy": true}], "energy_above_that_mixture_meV_per_atom": 145}, "measured": ["Measured on ErSb (Fm-3m): formation enthalpy -218 kJ/mol (direct-reaction calorimetry).", "Measured on ErSb (Fm-3m): formation enthalpy -226.7 kJ/mol (EMF).", "Measured on ErSb (Fm-3m): volume 28.46 Å³/atom (diffraction)."], "structure": {"cell": {"a": 3.739}, "sites": [["Er", "1a", 0, 0, 0], ["Sb", "1b", 0.5, 0.5, 0.5]], "relaxed_in": "r²SCAN+rVV10", "before_relaxation": {"source": "a calculated one from the Open Quantum Materials Database", "space_group": "Pm-3m", "cell": {"a": 3.769}, "sites": [["Er", "1a", 0, 0, 0], ["Sb", "1b", 0.5, 0.5, 0.5]]}}, "notes_on_the_results": {"notes": ["In a separate calculation of its elastic constants at 0 K, a strain lowered the structure's energy, so it came out mechanically unstable. These values are for it undistorted.", "The formation energy is relative to hcp Er (with weak ferromagnetic 5d moments in r²SCAN+rVV10; another order or stacking of that metal may lie slightly lower) and rhombohedral Sb.", "The crystal lies 439 meV per atom above another structure of this formula, a measured one (COD 9008629) in space group Fm-3m. That structure has a formation energy of −1.337 eV per atom and 28.4 Å³ per atom, and is listed with 2 atoms in its primitive cell. On its own mesh of k-points, that structure's gap is zero in r²SCAN+rVV10.", "Formation energies here have false steps from one lanthanide to the next. The energy above the hull mostly cancels these steps. These calculations overstate the lanthanides' contraction.", "No lower state came from starting with parallel or opposed spins.", "In r²SCAN+rVV10 the crystal came out without moments, but a metal with much Er can have a lower state with weak 5d moments, as the element has. Its formation energy, and any height above the hull, would then be slightly too high."], "on_the_method": {"known_error": "On compounds with a large volume per atom in our tests, it missed measured formation enthalpies by 0.06 eV per atom and volumes by 1.7% on average. Its competing phases and elements may have used any of our builds. Put on one zero, their energies agreed within 0.13 meV per atom in nine of ten, but about one magnetic run in fifty ended in another state."}}, "run_times": {"relaxation_and_ground_state": ["The learned potential PET-OMat, first guess at the structure, which DFT may not use (2 atoms): 5 s on 4 vCPUs (AMD EPYC).", "Our DFT code, r²SCAN+rVV10 single point, 9 runs: from 4 s (2 atoms, 1,024 k-points, light settings) to 8 s (4 atoms, 512 k-points, spin-polarised, light settings) on 4 vCPUs, summing to 50 s.", "Our DFT code, r²SCAN+rVV10 relaxation, 2 runs (2 atoms, 4 steps): 7 s (13×13×13 k-mesh) and 11 s (4,394 k-points) on 4 vCPUs (AMD EPYC).", "Our DFT code, r²SCAN+rVV10 single point with band energies (2 atoms, 864 k-points, bands at 146 k-points): 6 s on 4 vCPUs (AMD EPYC)."]}}